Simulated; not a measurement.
{"formula": "Sc2ZnP", "space_group": "Amm2", "property": "relaxed structure and formation energy", "method": {"name": "r²SCAN", "program": "dft", "known_error": "On compounds other than oxides and halides in our tests, it missed measured formation enthalpies by 0.06 eV per atom and volumes by 1.6% on average. Its competing phases and elements may have used any of our builds. Put on one zero, their energies agreed within 0.13 meV per atom in nine of ten, but about one magnetic run in fifty ended in another state."}, "notes": ["A learned potential took the relaxation's first steps, and DFT finished it. No distortion of lower symmetry was looked for, except any that an order of spins or orbitals brings, so the crystal may be unstable against one.", "The hull is built from a list of measured and predicted phases of these elements, in the same method. Most of those were relaxed by a learned potential and then loosely by DFT, which in a few left the potential's cell as it was.", "In our tests the cohesive energies of 22 transition metals missed by 0.4 eV per atom on average, and a compound carries its elements' errors in proportion.", "The states at the Fermi level are averaged over about 0.1 eV.", "A label such as Sc1 counts that element's sites, in the structure's order.", "The formation energy is relative to hcp Sc (ferromagnetic in r²SCAN, unlike the real metal; the moments lower that metal by about 40 meV per Sc atom), hcp Zn and black P (measured enthalpies usually start from red P or else from white P, which lies higher).", "Our list of phases has no other structure of this formula, so none was compared."], "structure": {"cell": {"a": 3.714, "b": 3.861, "c": 9.993}, "sites": [["Sc", "2a", 0, 0, 0], ["Sc", "2b", 0.5, 0, 0.2859], ["Zn", "2a", 0, 0, 0.7226], ["P", "2b", 0.5, 0, 0.5593]], "relaxed_in": "r²SCAN", "before_relaxation": {"source": "a calculated one from the Alexandria database", "space_group": "Amm2", "cell": {"a": 3.716, "b": 3.887, "c": 10.021}, "sites": [["Sc", "2a", 0, 0, 0], ["Sc", "2b", 0.5, 0, 0.2856], ["Zn", "2a", 0, 0, 0.7224], ["P", "2b", 0.5, 0, 0.5574]]}}, "values": {"formation_energy_eV_per_atom": -0.953, "energy_above_hull_meV_per_atom": 97, "cohesive_energy_eV_per_atom": 4.18, "band_gap_eV": 0.0, "states_at_fermi_level_per_eV_per_atom": 0.59, "unenhanced_sommerfeld_coefficient_mJ_per_K2_per_mol_of_atoms": 1.39, "density_g_per_cm3": 4.32, "volume_Å3_per_atom": 17.91, "magnetic_order": "none", "dimensions_of_bonding": 3, "is_polar": true, "nearest_neighbours_Å": {"Zn–P": 2.47, "Sc–P": 2.73}, "neighbours": {"Sc1": "4 P at 2.74 Å, 3 Zn (1 at 2.77 and 2 at 2.95 Å) and 6 Sc (2 at 3.41 and 4 at 3.43 Å)", "Sc2": "3 P (1 at 2.73 and 2 at 2.98 Å), 4 Zn at 2.75 Å and 6 Sc (2 at 3.41 and 4 at 3.43 Å)", "Zn": "2 P at 2.47 Å (97° apart) and 7 Sc (4 at 2.75, 1 at 2.77 and 2 at 2.95 Å)", "P": "2 Zn at 2.47 Å (97° apart) and 7 Sc (1 at 2.73, 4 at 2.74 and 2 at 2.98 Å)"}, "shortest_distances_of_other_pairs_Å": {"Zn–Zn": 3.71}, "lowest_mixture_of_other_formulas": [{"formula": "ScP", "space_group": "Fm-3m", "share_of_atoms": 0.5, "formation_energy_eV_per_atom": -1.693, "structure_is_from": "the Materials Project"}, {"formula": "ScZn", "space_group": "Pm-3m", "share_of_atoms": 0.5, "formation_energy_eV_per_atom": -0.407, "structure_is_from": "the Materials Project"}], "energy_above_that_mixture_meV_per_atom": 97}, "notes_on_the_results": {"notes": ["Through its 4 P, Sc1 shares edges with 6 Sc, and corners with 12 Sc (Sc–P–Sc 78 to 155°). Through its 3 P, Sc2 shares edges with 2 Sc, and corners with 14 Sc (Sc–P–Sc 78 to 140°). That count leaves out Zn.", "No lower state came from starting with parallel or opposed spins."]}, "run_times": {"relaxation_and_ground_state": ["The learned potential PET-MAD, first guess at the structure, which DFT may not use (4 atoms): 16 s on 4 vCPUs (AMD EPYC).", "r²SCAN single point, 11 runs: from 8 s (4 atoms, 480 k-points, light settings) to 35 s (8 atoms, 240 k-points, spin-polarised, light settings) on 4 vCPUs (Intel Xeon), summing to 3.9 min.", "r²SCAN single point (8 atoms, 270 k-points, spin-polarised, light settings): 9 s on 16 vCPUs (AMD EPYC).", "r²SCAN relaxation (4 atoms, 576 k-points, 6 steps): 29 s on 4 vCPUs (Intel Xeon).", "r²SCAN relaxation (4 atoms, 2,880 k-points, 5 steps): 22 s on 16 vCPUs (AMD EPYC).", "r²SCAN single point with band energies (4 atoms, 560 k-points, bands at 491 k-points): 27 s on 4 vCPUs (Intel Xeon).", "Together these used 29 vCPU-minutes."]}}